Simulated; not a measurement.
{"formula": "C11H11NO4", "space_group": "P2_1", "property": "orbital make-up of the electronic states", "method": {"name": "r²SCAN+rVV10, with Löwdin's projections of the states", "program": "our DFT code", "known_error": "In our tests on 61 crystals, our DFT code and VASP agreed within 0.05 eV on a centre and 1 point on a share nine times in ten, but another choice of orbitals often changes a share by 10 to 60% of itself, and typically moves a centre by 0.1 eV, or by 0.3 for an early metal's d and 0.7 for a metal's p."}, "notes": ["Our DFT code projects the states on free atoms' orbitals, made orthogonal by Löwdin's method, and our own script averages over energy, so counts and shares are approximate.", "A shell's centre is the mean energy of the middle 80% of its filled states, over all its element's atoms, and its marks are the means around their 10% and 90% points. Its count includes its share of the bonds, so a formally empty shell has one too.", "Energies are from the valence-band top, and states are counted down to −12 eV. A shell may have gaps between its marks, so its centre is a mean and needn't be a level. Weight in a distant band can pull a mark far out, and the centre too.", "The shares of the highest filled and the lowest empty state are means over any states that are degenerate with them. Those within 0.3 eV can differ, since a flatter band nearby can outweigh that state.", "The rest of the states lies in shells that aren't named, such as most elements' outer s, or in no orbital, as between the atoms.", "The remaining notes are on the crystal's structure and ground state.", "In a crystal of molecules, the gap in r²SCAN+rVV10 was typically 35 to 45% narrower than by G₀W₀ in our tests."], "caution": "Some of these results are doubtful; see the notes after them.", "structure": {"cell": {"a": 8.059, "b": 5.922, "c": 10.663, "beta": 107.33}, "sites": [["C", "2a", 0.0227, 0, 0.3275], ["C", "2a", 0.0277, 0.2263, 0.159], ["C", "2a", 0.1124, 0.3584, 0.2872], ["C", "2a", 0.1603, 0.7954, 0.9058], ["C", "2a", 0.3059, 0.3915, 0.3132], ["C", "2a", 0.3417, 0.1009, -0.0011], ["C", "2a", 0.3633, 0.593, 0.2723], ["C", "2a", 0.3417, 0.9579, 0.657], ["C", "2a", 0.4264, 0.2239, 0.3701], ["C", "2a", 0.398, 0.7569, 0.6158], ["C", "2a", 0.461, 0.1267, 0.7122], ["H", "2a", 0.05, 0.5224, 0.2846], ["H", "2a", 0.0599, 0.2518, 0.4691], ["H", "2a", 0.1, 0.2402, 0.0881], ["H", "2a", 0.2051, 0.9851, 0.6452], ["H", "2a", 0.2694, 0.7237, 0.2286], ["H", "2a", 0.3282, 0.2835, -0.0069], ["H", "2a", 0.3049, 0.6258, 0.5716], ["H", "2a", 0.3845, 0.0681, 0.4049], ["H", "2a", 0.3886, 0.044, 0.1006], ["H", "2a", 0.4289, 0.0428, 0.9455], ["H", "2a", 0.4163, 0.2843, 0.7428], ["O", "2a", 0.0287, 0.9963, 0.2005], ["O", "2a", 0.0149, 0.3315, 0.621], ["O", "2a", 0.1685, 0.0126, 0.9379], ["O", "2a", 0.2828, 0.6693, 0.9244], ["N", "2a", 0.0649, 0.2068, 0.3779]], "relaxed_in": "r²SCAN+rVV10", "starting_structure": "a measured one from the Crystallography Open Database"}, "values": {"filled_shells": {"C 2p": {"electrons_per_atom": 2.6, "centre_eV": -4.57, "lower_mark_eV": -8.9, "upper_mark_eV": -0.6}, "H 1s": {"electrons_per_atom": 0.7, "centre_eV": -5.23, "lower_mark_eV": -9.5, "upper_mark_eV": -2.2}, "O 2p": {"electrons_per_atom": 4.4, "centre_eV": -3.69, "lower_mark_eV": -7.7, "upper_mark_eV": -1.0}, "N 2p": {"electrons_per_atom": 3.9, "centre_eV": -5.23, "lower_mark_eV": -10.3, "upper_mark_eV": -0.5}}, "shares_within_0.3_eV_of_the_valence_band_top_percent": {"C 2p": 90, "O 2p": 5, "N 2p": 3, "H 1s": 1, "the rest": 1}, "shares_within_0.3_eV_of_the_conduction_band_bottom_percent": {"C 2p": 79, "O 2p": 10, "H 1s": 3, "the rest": 8}, "shares_of_the_highest_filled_state_percent": {"C 2p": 90, "O 2p": 8, "N 2p": 1, "H 1s": 1, "the rest": 1}, "shares_of_the_lowest_empty_state_percent": {"C 2p": 85, "O 2p": 4, "H 1s": 2, "the rest": 9}}, "ground_state": {"method": "r²SCAN+rVV10", "program": "our DFT code", "energy_above_hull_meV_per_atom": 205, "magnetic_order": "none"}, "notes_on_the_results": {"notes": ["What a shell has below the lowest energy that is counted, as in the 2s bands of N, O and F, is left out, so its count can be short. That limit may run through a band here, so the marks and centres of N 2p may depend on it.", "The remaining notes are on the crystal's structure and ground state.", "Its volume ends 5% smaller than in the measured structure from which it began. The calculation leaves out thermal and zero-point expansion."]}, "run_times": {"this_property": ["Our DFT code, r²SCAN+rVV10 single point with density of states (54 atoms, 60 k-points, 480-point k-mesh for the density of states): 94 s on 16 vCPUs (AMD EPYC)."]}}